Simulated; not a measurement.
{"formula": "Na2AsH", "space_group": "I4mm", "property": "band gap under pressure", "method": {"name": "r²SCAN, from cells of slightly less and more volume with the shape and atoms relaxed, at 0 K", "program": "dft", "known_error": "In our tests of r²SCAN on nine mostly stiff crystals without moments, the gap's dE/d ln V was on average 1.0 eV from the measured one and its dE/dP 7 meV per GPa, though a soft crystal's error per GPa can be many times that."}, "notes": ["The remaining notes are on the crystal's structure and ground state.", "The gap in r²SCAN is typically 20 to 30% too narrow, by our tests."], "values": {"gap_slope_with_pressure_meV_per_GPa": 106, "gap_slope_with_log_volume_eV": -2.22, "least_direct_gap_slope_with_log_volume_eV": -2.22, "hydrostatic_bulk_modulus_GPa": 21.0}, "structure": {"cell": {"a": 5.13, "c": 6.574}, "sites": [["Na", "4b", 0, 0.5, 0], ["As", "2a", 0, 0, 0.2426], ["H", "2a", 0, 0, 0.4764]], "relaxed_in": "r²SCAN", "starting_structure": "a calculated one from the Alexandria database"}, "ground_state": {"method": "r²SCAN", "program": "dft", "energy_above_hull_meV_per_atom": 0, "band_gap_eV": 1.49, "magnetic_order": "none"}, "notes_on_the_results": {"notes": ["With 2% less and more volume (steps of 0.02 in ln V), and the shape and atoms relaxed, the pressure changes by +0.44 and −0.40 GPa, which is a bulk modulus of 21.0 GPa. Each 1% of volume changes a by 0.31% and c by 0.38%.", "The r²SCAN gap changes by +45 meV when squeezed and by −44 meV when stretched, so dE/d ln V is −2.22 eV and dE/dP is 105.8 meV per GPa.", "The gap stays direct, so the least direct gap has nearly the same slope."]}, "run_times": {"this_property": ["r²SCAN relaxation in a fixed cell, 5 runs (4 atoms, 432 k-points): from 7 s (1 step) to 16 s (4 steps) on 4 vCPUs (Intel Xeon), summing to 62 s.", "r²SCAN single point with band energies, 3 runs (4 atoms, 5×5×5 k-mesh, bands at 37 k-points): 5 to 8 s each on 4 vCPUs (Intel Xeon), summing to 21 s.", "Together these used 5.5 vCPU-minutes."]}}